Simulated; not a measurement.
{"formula": "Ta3FeRu4", "space_group": "Pmmm", "property": "Bader charges", "method": {"name": "r²SCAN, with Bader's analysis of the density", "program": "our DFT code", "known_error": "In our tests on over 100 crystals, our DFT code's and VASP's mean charges of an element differed by 0.01 e in the median, and by about 0.3 e at most, in perchlorates, where our DFT code's match a calculation with all the electrons."}, "notes": ["Sites are numbered by element in the order of the structure's list, and are given only where an element's atoms differ by 0.05 e or more.", "A Bader charge is not an oxidation state: in a salt it's usually smaller, and in an alloy it also counts how the atoms share the space.", "Our own script averages the atoms' charges, and gives any maximum of the density on a bond between two like atoms of a non-metal or metalloid to those atoms.", "Electrons between the atoms, as in an electride, count as an atom's unless the density has a maximum there.", "The values leave out spin–orbit coupling.", "The remaining notes are on the crystal's structure and ground state.", "r²SCAN puts the magnetic metals Cr, Fe and Co too low in energy beside many of their compounds, so one that has been made can seem unstable, most of all where that element is among its competing phases.", "r²SCAN can give a metal moments that are too large, or that the real one lacks, and can choose the wrong order."], "values": {"mean_charges_e": {"Ta": 1.31, "Fe": 0.38, "Ru": -1.08}, "charges_of_unlike_sites_e": {"Ru1": -1.15, "Ru2": -1.01, "Ru3": -1.07}, "mean_basin_volumes_Å3": {"Ta": 13.0, "Fe": 11.4, "Ru": 17.6}}, "structure": {"cell": {"a": 3.256, "b": 4.297, "c": 8.635}, "sites": [["Ta", "1a", 0, 0, 0], ["Ta", "2r", 0, 0.5, 0.2674], ["Fe", "1c", 0, 0, 0.5], ["Ru", "1f", 0.5, 0.5, 0], ["Ru", "1h", 0.5, 0.5, 0.5], ["Ru", "2s", 0.5, 0, 0.2481]], "relaxed_in": "r²SCAN", "starting_structure": "a calculated one from the Alexandria database"}, "ground_state": {"method": "r²SCAN", "program": "our DFT code", "energy_above_hull_meV_per_atom": 35, "magnetic_order": "antiferromagnetic"}, "run_times": {"this_property": ["Our DFT code, r²SCAN single point with Bader charges (16 atoms, 352 k-points, spin-polarised): 46 s on 16 vCPUs (AMD EPYC)."]}}